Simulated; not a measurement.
{"formula": "La2TaPt3Si4", "space_group": "P-4m2", "property": "plasma frequency and Fermi velocity", "method": {"name": "r²SCAN", "program": "The DFT code and BoltzTraP2 26.3.1", "known_error": "In our tests on 28 metals, its plasma frequencies missed the measured ones by 13% in the median and were mostly too high, most of all in the magnets Fe and FeSn, at 1.7 and 2.6 times the measured."}, "notes": ["BoltzTraP2 interpolated the bands from 126 irreducible k-points. The sums over the Fermi surface are at 300 K, without spin–orbit coupling. The plasma frequency is Drude's, unscreened. All electrons are taken to have one mean free path λ, which isn't calculated. Correlations that make electrons heavier are left out."], "values": {"plasma_frequency_eV": 3.24, "rms_fermi_velocity_1e5_m_per_s": 4.52, "resistivity_times_mean_free_path_1e-16_ohm_m2": 26.0, "lowest_plasma_frequency_eV": 1.46, "highest_plasma_frequency_eV": 3.83, "resistivity_times_mean_free_path_along_best_axis_1e-16_ohm_m2": 19.7, "resistivity_times_mean_free_path_along_worst_axis_1e-16_ohm_m2": 72.6}, "structure": {"cell": {"a": 4.263, "c": 10.318}, "sites": [["La", "2g", 0, 0.5, 0.263], ["Ta", "1a", 0, 0, 0], ["Pt", "1b", 0.5, 0.5, 0], ["Pt", "2g", 0, 0.5, 0.6153], ["Si", "1c", 0.5, 0.5, 0.5], ["Si", "1d", 0, 0, 0.5], ["Si", "2g", 0, 0.5, 0.8588]], "relaxed_in": "r²SCAN", "starting_structure": "a calculated one from the Alexandria database"}, "ground_state": {"method": "r²SCAN", "program": "dft", "energy_above_hull_meV_per_atom": 55, "magnetic_order": "none"}, "notes_on_the_results": {"notes": ["The plasma frequency is 3.83 eV in the ab plane and 1.46 along c, with a root mean square of 3.24. On their own k-mesh, these sums have 0.37 states per eV and atom at the Fermi level.", "The resistivity times λ is 19.7 × 10⁻¹⁶ Ω m² in the ab plane and 72.6 along c, with a harmonic mean of 26.0."]}, "run_times": {"this_property": ["r²SCAN single point with band energies (10 atoms, 256 k-points, bands at 50 k-points): 21 s on 4 vCPUs (AMD EPYC).", "r²SCAN single point with band energies, 2 runs (10 atoms, 256 k-points): 11 s (bands at 126 k-points) and 27 s (bands at 320 k-points) on 16 vCPUs (AMD EPYC).", "BoltzTraP2, band interpolation and Boltzmann transport, 2 runs (10 atoms, 6 bands): 7 s (50 irreducible k-points) and 9 s (126 irreducible k-points) on 4 vCPUs (Intel Xeon).", "Together these used 13 vCPU-minutes."]}}